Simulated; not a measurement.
{"formula": "Y2C", "space_group": "R-3m", "property": "dilute substitutional solute", "of": {"solute": "Ir"}, "method": {"name": "r²SCAN+rVV10 supercell, relaxed in a fixed cell and corrected for its strain", "program": "dft", "known_error": "In pure non-magnetic metals, plain r²SCAN missed 22 measured heats of solution by 0.13 eV on average and up to 0.5, 32 changes of volume by 0.6 Å³ and up to 3.8, with transition metals' the worst, and 18 bindings with a vacancy by 0.07 eV and up to 0.2, and all three heats at saturation were 0.3 to 0.7 eV too high; no compound was checked; no magnet was checked in this functional."}, "notes": ["One atom of Ir took the place of one of C or Y in a ferromagnetic supercell of 48 atoms that repeats every 10.3 Å, and the atoms were relaxed in the fixed cell. Each of two unlike sites was calculated.", "No site between the atoms was calculated. Each relaxation kept its starting symmetry, so a lower form with less would have been missed. Zero-point motion and the entropy of vibrations are left out."], "caution": "Some of these results are doubtful; see the notes after them.", "values": {"replaces": "C", "heat_of_solution_from_its_element_eV": -0.54, "chemical_potential_of_the_replaced_atom_for_that_heat_from_its_element_eV": -1.28, "heat_of_solution_at_saturation_eV": 1.66, "change_of_volume_Å3_per_solute_atom": 14.1}, "structure": {"cell": {"a": 3.609, "c": 18.311}, "sites": [["Y", "6c", 0, 0, 0.2601], ["C", "3a", 0, 0, 0]], "relaxed_in": "r²SCAN+rVV10", "starting_structure": "a measured one from the Crystallography Open Database"}, "ground_state": {"method": "r²SCAN+rVV10", "program": "dft", "energy_above_hull_meV_per_atom": 0, "magnetic_order": "ferromagnetic"}, "notes_on_the_results": {"notes": ["Its heat of solution on C is −0.54 eV, counted from fcc Ir (space group Fm-3m), so dissolving it gives off heat. That is for the growth of the host that favours the solute most, with a chemical potential, counted from the element at 0 K, of −1.28 eV for C, in equilibrium with elemental Y. It would be 1.07 eV on Y, in the growth that favours each. So those differences aren't site preferences. In a growth in which the host is poorest in C, the Ir prefers the site of C to that of Y by 1.94 eV. In a growth in which the host is poorest in Y, the Ir prefers the site of C to that of Y by 0.96 eV. At saturation the heat on C is 1.66 eV, with chemical potentials, counted from the elements at 0 K, of −1.80 eV for Ir and −0.89 eV for C, in equilibrium with solid Y₅Ir₃ from the Materials Project and solid Y₇Ir₃ (structure by analogy). That heat depends on how stable solid Y₇Ir₃ really is, for which only a predicted structure was used. The higher that is, the less dissolves.", "Relaxing moves the nearest atoms: 6 Y by 0.19 Å outwards on average. By the cell's stress and the host's bulk modulus, each atom of Ir would swell the crystal by 14.1 Å³, or 62% of a mean atom's volume. For the fixed cell's strain, 0.03 eV has been taken off its energy there. For so large a misfit, larger cells changed the heats by up to 0.2 eV in our tests. The Ir has next to no moment. It changes the crystal's net moment by −0.87 μB.", "The remaining notes are on the crystal's structure and ground state.", "Learned potentials relaxed some other structures of this formula and put them higher, and DFT didn't calculate them, so one may still be lower.", "DFT often gives a metal weak moments that the real one lacks, so this one's may not be real."]}, "run_times": {"this_property": ["Choice of a supercell: 3 s on 16 vCPUs (AMD EPYC).", "r²SCAN+rVV10 single point, 3 runs (3 atoms, 2,048 k-points, spin-polarised): 19 to 20 s each on 4 vCPUs (AMD EPYC), summing to 58 s.", "r²SCAN+rVV10 single point, 6 runs (48 atoms, spin-polarised): from 80 s (3×3×3 k-mesh) to 6.3 min (128 k-points) on 16 vCPUs (AMD EPYC), summing to 16 min.", "r²SCAN+rVV10 relaxation in a fixed cell, 4 runs (48 atoms, 3×3×3 k-mesh, spin-polarised): from 56 s to 3.2 min (both of those: 4 steps) on 16 vCPUs, summing to 9.7 min.", "Together these used 6.9 vCPU-hours.", "Its runs, timed or not, include those on the perfect crystal, but not any shared ones behind its elements' energies and its competing phases."]}}